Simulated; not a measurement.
{"formula": "C11H8O3", "space_group": "C2/c", "property": "effective masses", "method": {"name": "r²SCAN+rVV10 without spin–orbit coupling or phonons, as the bare bands' conductivity masses, averaged over each edge's carriers at 300 K", "program": "The DFT code and BoltzTraP2 26.3.1"}, "notes": ["A carrier's mass is the harmonic mean over directions.", "The distance to the next band is the least at one k-point, among the states within 0.1 eV of the edge.", "Coordinates of k are in the reciprocal axes of the conventional cell.", "The remaining notes are on the crystal's structure and ground state.", "In a crystal of molecules, the gap in r²SCAN+rVV10 was typically 35 to 45% narrower than by G₀W₀ in our tests."], "caution": "Some of these results are doubtful; see the notes after them.", "structure": {"cell": {"a": 7.846, "b": 14.315, "c": 7.523, "beta": 91.87}, "sites": [["C", "4e", 0, 0.175, 0.25], ["C", "8f", 0.0001, 0.3478, 0.5055], ["C", "8f", 0.0685, 0.3266, 0.3265], ["C", "8f", 0.1494, 0.3906, 0.9763], ["C", "8f", 0.224, 0.3842, 0.2933], ["C", "8f", 0.259, 0.4137, 0.13], ["H", "8f", 0.0841, 0.3298, 0.6174], ["H", "8f", 0.1279, 0.0447, 0.8903], ["H", "8f", 0.1924, 0.41, 0.8461], ["H", "8f", 0.1931, 0.101, 0.592], ["O", "4e", 0, 0.0907, 0.25], ["O", "8f", 0.1219, 0.2269, 0.329]], "relaxed_in": "r²SCAN+rVV10", "starting_structure": "a measured one from the Crystallography Open Database"}, "values": {"electron_mass_mₑ": 2.1, "electron_masses_by_direction_mₑ": {"at 19° from [10−1]": 1.2, "along b": 1.9, "at 17° from [101]": 11}, "electron_density_of_states_mass_mₑ": 3.3, "effective_density_of_conduction_states_at_300_K_per_cm3": 1.5e+20, "conduction_bottom_at": "Γ", "distance_to_the_next_conduction_band_eV": 0.59, "hole_mass_mₑ": 9.2, "hole_masses_by_direction_mₑ": {"at 7° from a": 4.9, "at 7° from the normal to the ab plane": 12, "along b": 23}, "hole_density_of_states_mass_mₑ": 12, "effective_density_of_valence_states_at_300_K_per_cm3": 9.8e+20, "valence_top_at": "near k = (0.43, 0, 0.15)", "distance_to_the_next_valence_band_eV": 0.0}, "ground_state": {"method": "r²SCAN+rVV10", "program": "dft", "energy_above_hull_meV_per_atom": 318, "magnetic_order": "none"}, "notes_on_the_results": {"notes": ["The remaining notes are on the crystal's structure and ground state.", "Its volume ends 6% smaller than in the measured structure from which it began. The calculation leaves out thermal and zero-point expansion."], "on_the_method": {"known_error": "We have no test on crystals of molecules or on bands as narrow as its holes', whose masses depend strongly on the functional, and whose real carriers often hop as small polarons."}}, "run_times": {"this_property": ["r²SCAN+rVV10 single point with band energies, 6 runs (44 atoms, 3×3×3 k-mesh): from 6 s (bands at 44 k-points) to 25 s (bands at 320 k-points) on 16 vCPUs (AMD EPYC), summing to 97 s.", "BoltzTraP2, band interpolation and Boltzmann transport (44 atoms, 4 bands, 539 irreducible k-points): 3 s on 4 vCPUs (AMD EPYC).", "Together these used 26 vCPU-minutes."]}}